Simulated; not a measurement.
{"formula": "SrCa4Zn2", "space_group": "P2_1/m", "property": "orbital make-up of the electronic states", "method": {"name": "r²SCAN, with Löwdin's projections of the states", "program": "our DFT code", "known_error": "In our tests on 61 crystals, our DFT code and VASP agreed within 0.05 eV on a centre and 1 point on a share nine times in ten, but another choice of orbitals often changes a share by 10 to 60% of itself, and typically moves a centre by 0.1 eV, or by 0.3 for an early metal's d and 0.7 for a metal's p."}, "notes": ["Our DFT code projects the states on free atoms' orbitals, made orthogonal by Löwdin's method, and our own script averages over energy, so counts and shares are approximate.", "A shell's centre is the mean energy of the middle 80% of its filled states, over all its element's atoms, and its marks are the means around their 10% and 90% points. Its count includes its share of the bonds, so a formally empty shell has one too.", "In our tests against measurement (in arXiv:1505.05245 and arXiv:2007.11150), r²SCAN put the d states of Zn and Cd 1.6 to 3.2 eV too high.", "Energies are from the Fermi level, and states are counted down to −17 eV. A shell may have gaps between its marks, so its centre is a mean and needn't be a level. Weight in a distant band can pull a mark far out, and the centre too.", "Densities of states are of both spins, and are converged to about 5%, except beside narrow peaks and in dips. Those at the Fermi level are averaged over about 0.1 eV, so beside a steep edge they take in its tail.", "The rest of the states lies in shells that aren't named, such as most elements' outer s, or in no orbital, as between the atoms. Most metals' empty p shells aren't projected on, so their neighbours' counts and shares take in part of that weight.", "The empty d shells of Sr and Ca are projected on for the shares, and not for the counts.", "The d shells of Sr and Ca are wide enough to take in part of the neighbours' states, so their weight at the Fermi level can be too high."], "caution": "The crystal's structure or ground state is in some doubt; see the notes after the results.", "values": {"filled_shells": {"Zn 3d": {"electrons_per_atom": 10.0, "centre_eV": -7.15, "lower_mark_eV": -7.2, "upper_mark_eV": -7.1}}, "states_at_the_fermi_level_per_eV_per_atom": 0.76, "mean_states_per_eV_per_atom_in_ranges_from_the_fermi_level": {"−1.5 to 0 eV": 0.63, "−0.3 to 0 eV": 0.86, "0 to 0.3 eV": 0.86, "0 to 1.5 eV": 1.07}, "shares_at_the_fermi_level_percent": {"Ca 3d": 48, "Sr 4d": 14, "the rest": 39}, "states_at_the_fermi_level_per_eV_per_atom_of_its_element": {"Sr 4d": 0.73, "Ca 3d": 0.63, "Zn 3d": 0.004}}, "structure": {"cell": {"a": 8.399, "b": 6.88, "c": 9.067, "beta": 112.28}, "sites": [["Sr", "2e", -0.0027, 0.25, 0.1499], ["Ca", "2e", 0.3912, 0.25, 0.02], ["Ca", "2e", 0.6574, 0.25, 0.7331], ["Ca", "4f", 0.2384, 0.5002, 0.5778], ["Zn", "2e", 0.0258, 0.25, 0.7334], ["Zn", "2e", 0.4179, 0.25, 0.3779]], "relaxed_in": "r²SCAN", "starting_structure": "a calculated one from the Alexandria database"}, "ground_state": {"method": "r²SCAN", "program": "our DFT code", "energy_above_hull_meV_per_atom": 50, "magnetic_order": "ferromagnetic", "kind_of_order_is_decided_in_this_method": false}, "notes_on_the_results": {"notes": ["Within 1.5 eV of the Fermi level the density of states, per eV and atom and averaged over about 0.1 eV, is highest (1.27) at +0.95 eV. Within 1.5 eV of the Fermi level it is lowest (0.47) at −1.25 eV.", "The remaining notes are on the crystal's structure and ground state.", "The magnetic order is undecided, since a rougher run with opposed spins, which are slight within the atomic spheres, ended near or below parallel spins and wasn't followed up. DFT often gives a metal weak moments that the real one lacks, so this one's may not be real."]}, "run_times": {"this_property": ["Our DFT code, r²SCAN single point with density of states, 8 runs (14 atoms, 720-point k-mesh for the density of states, spin-polarised): from 3.4 min (5×5×5 k-mesh) to 20 min (392 k-points) on 16 vCPUs (AMD EPYC), summing to 70 min.", "Of these, the runs added for the analysis of the shells (methods run: r²SCAN) used 9.7 vCPU-hours.", "Of these, the runs added for the analysis of the Fermi level (methods run: r²SCAN) used 8.9 vCPU-hours.", "A calculation may also rest on runs that weren't added for it."]}}